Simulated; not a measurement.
{"formula": "CePrSbO2", "space_group": "I4mm", "property": "magnetic ground state among collinear orders", "method": {"name": "r²SCAN", "program": "our DFT code", "known_error": "On compounds of Ce, Yb and the actinides in our tests, it told rightly whether a magnet has a net moment or is an antiferromagnet in 29 of 41, and gave moments to 30 of 43 that have no magnetic order. Its competing phases and elements may have used any of our builds. Put on one zero, their energies agreed within 0.13 meV per atom in nine of ten, but about one magnetic run in fifty ended in another state."}, "notes": ["The moments are spins alone, and a site's is that within a sphere whose radius is about 0.4 of its atom's shortest bond.", "Pr is calculated as trivalent, with its 4f electrons held in the core, so their moment and levels are left out. Its PAW file is pslibrary's, regenerated with an added f projector that was set by agreement with VASP.", "r²SCAN leaves the 4f electron of trivalent Ce at the Fermi level, which can make an insulator a metal. A partly filled 4f shell has several states in r²SCAN, and a calculation can end in one that is up to 0.1 eV per atom above the lowest.", "Without a U, r²SCAN can turn an insulating oxide or halide with moments into a metal.", "The ground state's values with spin–orbit coupling are our DFT code's without it, plus the changes that VASP finds in r²SCAN, since our DFT code can't add it with our PAW files that hold 4f electrons in the core.", "r²SCAN can give a metal moments that are too large, or that the real one lacks, and can choose the wrong order.", "The moment on Ce is the spin alone, without the orbital moment, which opposes the spin and is usually larger."], "caution": "Some of these results are doubtful; see the notes after them.", "structure": {"cell": {"a": 4.011, "c": 13.291}, "sites": [["Ce", "2a", 0, 0, 0], ["Pr", "2a", 0, 0, 0.3179], ["Sb", "2a", 0, 0, 0.6589], ["O", "4b", 0, 0.5, 0.415]], "relaxed_in": "r²SCAN", "starting_structure": "a calculated one from the Alexandria database"}, "values": {"magnetic_order_without_the_4f_moments_of_Pr": "antiferromagnetic", "kind_of_order_is_decided_in_this_method": true, "net_moment_without_the_4f_moments_of_Pr_μB_per_formula_unit": 0.0, "site_moments_without_the_4f_moments_of_Pr_μB": {"Ce": [0.61, -0.61]}, "with_spin_orbit": {"sizes_of_spin_moments_without_the_4f_moments_of_Pr_μB": {"Ce": 0.58}, "net_spin_moment_without_the_4f_moments_of_Pr_μB_per_formula_unit": 0.06}, "without_it_on_the_same_k_points": {"sizes_of_spin_moments_without_the_4f_moments_of_Pr_μB": {"Ce": 0.62}, "net_spin_moment_without_the_4f_moments_of_Pr_μB_per_formula_unit": 0.0}, "list_of_orders": [{"order": "the ground state's order (spins opposed in half of the Ce–Ce pairs at 4.01 Å and half at 7.19 Å)", "energy_meV_per_magnetic_atom": -11.1}, {"order": "spins opposed in none of the Ce–Ce pairs at 4.01 Å and all at 7.19 Å", "energy_meV_per_magnetic_atom": 0.0}, {"order": "parallel spins", "energy_meV_per_magnetic_atom": 0}, {"order": "spins opposed in all of the Ce–Ce pairs at 4.01 Å and half at 7.19 Å", "energy_meV_per_magnetic_atom": 10.4}]}, "ground_state": {"method": "r²SCAN", "program": "our DFT code", "energy_above_hull_meV_per_atom": 0}, "notes_on_the_results": {"notes": ["The values with spin–orbit coupling rest on a further run, with no atom moved and the spins started along c. All the others leave it out. That run, and the one without it on the same k-points, are VASP's in r²SCAN, since our DFT code can't add it with our PAW files that hold 4f electrons in the core. VASP's hold them there too. A small change in Ce's spin doesn't show that the coupling matters little.", "By their coarse meshes of k-points, the list's energies can be several meV off.", "Spins are opposed in half of the Ce–Ce pairs at 4.01 Å and in all at 5.67 Å. The spins form alternating (101) layers, 3.8 Å apart.", "This is the lowest state found from nine collinear starts. The list's distances and energies, per Ce, are from rougher runs with fewer k-points, on the structure relaxed from parallel spins. With the two compared states relaxed and with the full k-points, this state lies 6.4 meV per Ce below parallel spins. The list leaves out the state without moments, which lies at +69.", "In its magnetic order, a distortion strains the crystal by up to 0.5%, which is averaged out in the structure that is given."]}}